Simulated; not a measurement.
{"step": "H2* → 2 H*", "covered_by": "CH*, 8 in the cell, or 7.8 a nm²", "face": "Ir(111)", "about": "Part of a network of reactions for the thermal atomic layer deposition of Ir on itself. The slab was cut from the crystal at rev-vdW-DF2's lattice (a = 3.859 Å), and is 11.1 Å thick, with its lowest 67% of atoms held. In rev-vdW-DF2's tests of this slab with Cl, CO and an adatom, a finer k-mesh than the energies' moved an energy of adsorption by up to 0.02 eV (1.0%), a wider cell (where the site was the same) by 0.05 eV (2.3%), and more held layers by 0.06 eV (2.9%), where the percentages are of those energies' mean size.", "method": "Plane-wave PAW DFT in our DFT code. rev-vdW-DF2 made the structures and vibrations, from starts that learned potentials proposed, and r²SCAN+rVV10, optB88-vdW and RPBE are single points on those structures. optB88-vdW is close kin to rev-vdW-DF2, so their agreement shows little. RPBE has no dispersion, so it binds large fragments too weakly, to the slab and to each other. A star marks what is adsorbed. Energies are electronic, with no zero-point energy unless they say so. PET-MAD ran with D3 dispersion. The slab is Ir96, with its lowest 64 atoms held, in a cell of 1.03 nm² by 27.5 Å, with a dipole correction. Its k-mesh is 2×2 shifted for structures and 3×3 shifted for energies, which are extrapolated from a Gaussian smearing of 0.2 eV. Each energy had a search for lower electronic states. rev-vdW-DF2's also tested for a magnet, and the other methods have spin only where it found one. In a bond or a structure the slab's atoms are marked (s) and the layer's (l), and z is from the slab's highest atom under the layer alone. Atoms count as bonded within 1.22 times the sum of their covalent radii plus 0.1 Å, and hollows of different stacking aren't told apart. Wavenumbers are with the slab held still, so by the reduced mass the stretch of a bond to one of its atoms is too low, by up to about half where that atom is much the lighter. The layer is held still too, so the stretch of a heavy atom's bond to one of its light atoms can be several times too low. The layer's copies are spectators, and whatever the equation names is added to them. Every structure has that same count, which stay whole on the slab but are arranged anew, and its energy is taken against the layer alone, as its own search arranged it, which needn't be the lowest way. What is added can squeeze the spectators into the rest of a small cell, which can cost more than on a wide face at this coverage. Only a metal atom that is added, bare or in a complex, may bond to spectators, and not if one of its ligands is their like. Any other bond to one counts as another species, and so as another step. Whether such a layer would form, or last at a process's temperature, isn't tested here. Each reactant and product is at its lowest found, in a cell of its own with the whole layer. But H2* was sought by landing the free molecule, so a lower form may lie behind a barrier. A path may pass through such a form, and the values still count from the given one.", "the_layer_alone_in_rev-vdW-DF2": {"copies_by_their_bonds": {"C to 3 Ir": 8}}, "search": "The learned potential PET-MAD began 18 scans and 40 guesses with the bonds half made, tried tops in 32 further arrangements of the spectators, and refined the lowest. DFT tried 3 of its lowest paths, and a lower one may exist. Moves between sites, of the spectators too, are taken to be faster than the step.", "known_errors": ["Against 15 barriers of small molecules on Ru, Rh, Ir and NiAl, derived from measurements (three are those of functionals that match molecular beams, one of them RPBE), the mean absolute error was 0.41 eV (46% of the mean size) in rev-vdW-DF2, 0.50 (55%) in r²SCAN+rVV10, 0.35 (39%) in optB88-vdW and 0.16 (18%) in RPBE. On average rev-vdW-DF2 put the 7 from the gas 0.56 eV (77%) too low, the 5 splittings on the surface 0.29 eV (31%) too low and the 3 recombinations 0.28 eV (22%) too high. In rev-vdW-DF2, 29 differences between them of over 0.2 eV (0.87 on average) were 58% off, and 86% had the right sign. So rev-vdW-DF2 missed our pass mark (0.2 eV and 25%, with differences under 50% off and 85% right in sign). RPBE met it. Trends between faces are barely tested. No measured case had a halogen, a precursor or a large ligand, or was on Mo or a silicide.", "That check is of clean faces. Among spectators only two values were checked, water's binding among O on Ru and CO's barrier to burning among O on Rh (with 0.44 of a layer, against the measured 0.5), and the mean absolute error was 0.18 eV (20% of the mean size) in rev-vdW-DF2, 0.33 (37%) in r²SCAN+rVV10, 0.18 (21%) in optB88-vdW and 0.27 (30%) in RPBE. These are too few for a pass.", "A lower arrangement may exist. A fragment that is no step's reactant has seldom had such a start.", "Of 161 random states and tops on covered faces, a search twice as long from another seed found one lower by over 0.1 eV for 29 (18%), by 1.12 eV at most, and only a higher one for 25. It found one for 1 of the 2 that had none.", "In 14 random cases with no spin in the narrower cells, VASP's r²SCAN+rVV10 gave the saddles' heights over their two ends within 0.008 eV of this program's on average (1.0% of their mean size), and 0.04 eV at worst."], "outcome": "The top is a saddle that was converged on DFT's forces, with a negative curvature along its mode. DFT relaxations from its two sides gave the structures before and after it. Those could stop at 0.05 eV/Å, so either may be a shelf and no true minimum. The saddle's mode hardly changes the reacting H–H distance, so it's mainly another motion, such as a turn, a slide or an approach to the slab.", "top_above_the_reactants_eV": {"covered": {"rev-vdW-DF2": 0.29, "r²SCAN+rVV10": 0.22, "optB88-vdW": 0.36, "RPBE": 0.52, "range": "0.30 eV, 86% of their mean size (0.14 eV without RPBE)"}, "clean": {"rev-vdW-DF2": 0.06, "r²SCAN+rVV10": 0.0, "optB88-vdW": 0.07, "RPBE": 0.16}}, "top_above_the_free_molecule_eV": {"covered": {"rev-vdW-DF2": 0.16, "r²SCAN+rVV10": 0.07, "optB88-vdW": 0.19, "RPBE": 0.45, "range": "0.38 eV, 175% of their mean size (0.12 eV without RPBE)", "signs": "agree"}, "clean": {"rev-vdW-DF2": 0.01, "r²SCAN+rVV10": -0.06, "optB88-vdW": 0.01, "RPBE": 0.18}}, "top_above_the_products_eV": {"covered": {"rev-vdW-DF2": 0.85, "r²SCAN+rVV10": 0.99, "optB88-vdW": 0.81, "RPBE": 0.8, "range": "0.19 eV, 22% of their mean size (0.18 eV without RPBE)"}, "clean": {"rev-vdW-DF2": 1.01, "r²SCAN+rVV10": 1.19, "optB88-vdW": 0.95, "RPBE": 0.93}}, "reaction_energy_eV": {"covered": {"rev-vdW-DF2": -0.56, "r²SCAN+rVV10": -0.76, "optB88-vdW": -0.46, "RPBE": -0.28, "range": "0.48 eV, 93% of their mean size (0.30 eV without RPBE)", "signs": "agree"}, "clean": {"rev-vdW-DF2": -0.96, "r²SCAN+rVV10": -1.18, "optB88-vdW": -0.88, "RPBE": -0.77}}, "rise_of_the_top_from_the_clean_face_eV": {"rev-vdW-DF2": 0.15, "r²SCAN+rVV10": 0.13, "optB88-vdW": 0.18, "RPBE": 0.26, "range": "0.13 eV, 72% of their mean size (0.05 eV without RPBE)", "signs": "agree"}, "rates": {"about": "By transition-state theory, at kT/h over the highest in free energy of the top and the two sides, with no tunnelling, diffusion or count of equivalent paths. Where two fragments meet, a constant is per site, and is to be multiplied by both coverages. The adsorbate's atoms vibrate harmonically on a rigid slab, with imaginary modes and those under 50 cm⁻¹ raised to that, which understates the entropy of what is loosely bound. They leave out the layer's own vibrations and the entropy of its arrangements.", "°C": [200, 300, 400], "forward": {"rev-vdW-DF2_zero_point_change_to_the_top_eV": 0.01, "rev-vdW-DF2_prefactor_over_the_top_at_300_°C_per_s": "9.2e+11", "log10_rate_constant_per_s": {"rev-vdW-DF2": [8.8, 9.3, 9.7], "r²SCAN+rVV10": [9.5, 9.9, 10.2], "optB88-vdW": [8.2, 8.8, 9.2], "RPBE": [6.4, 7.3, 8.0], "range": [3.1, 2.6, 2.2], "range_without_RPBE": [1.3, 1.1, 1.0]}}, "backward": {"rev-vdW-DF2_zero_point_change_to_the_top_eV": -0.07, "rev-vdW-DF2_prefactor_over_the_top_at_300_°C_per_s": "1.3e+14", "log10_rate_constant_per_s": {"rev-vdW-DF2": [5.6, 7.2, 8.4], "r²SCAN+rVV10": [4.2, 6.0, 7.3], "optB88-vdW": [6.0, 7.6, 8.6], "RPBE": [6.1, 7.6, 8.7], "range": [1.9, 1.6, 1.4], "range_without_RPBE": [1.8, 1.6, 1.3]}}, "from_the_gas": {"about": "Of an ideal gas that is trapped at every collision, and then either leaves or takes this step, on 15 sites a nm². It assumes a free way to where the path begins, which may be a ready hole in the layer, so the real chance may be orders of magnitude lower.", "collisions_per_site_and_s_at_10_Pa": [57000.0, 52000.0, 48000.0], "log10_chance_per_collision_if_the_way_in_is_free": {"rev-vdW-DF2": [-2.6, -2.2, -1.8], "r²SCAN+rVV10": [-1.6, -1.4, -1.2], "optB88-vdW": [-2.9, -2.4, -2.1], "RPBE": [-5.6, -4.6, -3.9], "range": [4.0, 3.2, 2.7], "range_without_RPBE": [1.3, 1.0, 0.9]}}}, "in_rev-vdW-DF2": {"apart": {"H2*": "it lies clear of the slab", "H*": "H to 1 Ir"}, "along_the_path": {"before": {"eV_against_the_top_on_the_structures_mesh": -0.17, "parting_H1–H2_Å": 0.75, "bonded": "it lies clear of the slab"}, "top": {"eV_against_the_top_on_the_structures_mesh": 0.0, "parting_H1–H2_Å": 0.78, "bonded": "no bond to the slab"}, "after": {"eV_against_the_top_on_the_structures_mesh": -0.69, "parting_H1–H2_Å": 2.29, "bonded": "H to 1 Ir (×2)"}}, "at_the_top": {"bonds_to_the_slab_Å": "none, and the nearest contact is 2.19 Å", "own_bonds_Å": {"H1–H2": 0.78}, "bader_charge_e": 0.02, "bader_charges_e": {"H1": 0.01, "H2": 0.01}, "work_function_eV": {"the_layer_alone": 4.19, "with_it": 4.06}, "wavenumbers_cm-1": "385i 85i 292 324 512 3877", "to_the_nearest_spectators_Å": ["H2–C(l) 2.83", "H1–C(l) 3.02", "H2–C(l) 3.13"], "structure_Å": "H1 0.00 0.00 1.94; H2 0.71 -0.30 2.04; C(l) 3.00 -1.71 1.17; C(l) 0.39 2.89 1.15; C(l) 3.18 1.44 1.21"}}, "notes": ["On the clean face, the saddle's mode hardly changes the reacting H–H distance, so it's mainly another motion, such as a turn, a slide or an approach to the slab."], "doubts": ["Some of these results are doubtful; see the notes after them."], "notes_on_the_results": {"doubts": ["The top has a second imaginary mode, of 85i cm⁻¹, so a lower structure may lie near.", "The clean face's top has a second imaginary mode, of 129i cm⁻¹, so a lower structure may lie near."]}, "run_times": ["a search for a fragment's layers with the learned potential PET-MAD (136 atoms): 1,180 s on 16 vCPUs (AMD EPYC).", "anneals by molecular dynamics, and relaxations with a learned potential, and not DFT (112 atoms): 98 s on one shared H100.", "relaxations with a learned potential, and not DFT (112 atoms): 1 s on one shared H100.", "rev-vdW-DF2 relaxation of a slab in our DFT code, 4 runs (112 atoms): 75 to 135 s each on 16 vCPUs (AMD EPYC).", "rev-vdW-DF2 single point on a slab in our DFT code, with a search for lower electronic states, 3 runs (112 to 114 atoms): 88 to 493 s each on 16 vCPUs (AMD EPYC, Intel Xeon).", "a search for a fragment's poses with the learned potential PET-MAD (98 atoms): 132 s on 16 vCPUs (AMD EPYC).", "a search for a step's saddles with the learned potential PET-MAD, 2 runs (98 to 114 atoms): 1,114 to 2,553 s each on 16 vCPUs (AMD EPYC, Intel Xeon).", "a search for a fragment's poses among spectators with the learned potential PET-MAD (114 atoms): 201 s on 16 vCPUs (Intel Xeon).", "rev-vdW-DF2 search for a saddle and its ends in our DFT code, with the learned potential PET-MAD choosing the steps (114 atoms): 8,943 s on 16 vCPUs (Intel Xeon).", "r²SCAN+rVV10 single point on a slab in our DFT code, with a search for lower electronic states, 2 runs (112 to 114 atoms): 234 to 245 s each on 16 vCPUs (AMD EPYC).", "optB88-vdW single point on a slab in our DFT code, with a search for lower electronic states, 2 runs (112 to 114 atoms): 85 to 162 s each on 16 vCPUs (AMD EPYC, Intel Xeon).", "RPBE single point on a slab in our DFT code, with a search for lower electronic states, 2 runs (112 to 114 atoms): 56 to 84 s each on 16 vCPUs (AMD EPYC, Intel Xeon).", "rev-vdW-DF2 force constants of an adsorbate by finite differences in our DFT code (114 atoms): 378 s on 16 vCPUs (AMD EPYC)."]}